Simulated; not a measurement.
{"formula": "SiBPN4", "space_group": "R3", "property": "infrared spectrum", "method": {"name": "r²SCAN, from the harmonic vibrations at Γ and the Born charges", "program": "dft", "known_error": "In our tests of r²SCAN on 200 measured infrared and Raman lines of 41 crystals, half of the frequencies were within 1.6% and nine in ten within 7%, soft ones worst, but no intensity was compared with a measurement."}, "notes": ["By symmetry, the optical modes are 6A + 6E, seen in both Raman and infrared spectra.", "Only a few kinds of bond are examined in naming a mode's motion, so it may also stretch others.", "The lines are at their harmonic, transverse frequencies. Stability away from Γ wasn't calculated. Intensities are areas, averaged over directions and for a mole of the formula as it's written. A relative one has the largest as 100. Brackets give the direction of the field that is absorbed. Only the main shares of the kinetic energy are given.", "The remaining notes are on the crystal's structure and ground state.", "The gap in r²SCAN is typically 20 to 30% too narrow, by our tests."], "values": {"infrared_active_lines": 12, "strongest_line_cm-1": 1236, "its_intensity_km_per_mol": 3274, "total_intensity_km_per_mol": 10070, "highest_polar_longitudinal_frequency_cm-1": 1538, "lines": [{"frequency_cm-1": 200, "symmetry": "E (⊥ c)", "relative_intensity": 2, "raman_active": true, "kinetic_energy": "N 98%"}, {"frequency_cm-1": 439, "symmetry": "E (⊥ c)", "relative_intensity": 14, "raman_active": true, "kinetic_energy": "N 82%"}, {"frequency_cm-1": 453, "symmetry": "A (∥ c)", "relative_intensity": 10, "raman_active": true, "kinetic_energy": "N 41%, B 27%, Si 20%"}, {"frequency_cm-1": 547, "symmetry": "E (⊥ c)", "relative_intensity": 0, "raman_active": true, "kinetic_energy": "Si 45%, P 36%, N 15%"}, {"frequency_cm-1": 638, "symmetry": "A (∥ c)", "relative_intensity": 3, "raman_active": true, "kinetic_energy": "B 60%, N 40%"}, {"frequency_cm-1": 755, "symmetry": "E (⊥ c)", "relative_intensity": 49, "raman_active": true, "kinetic_energy": "N 37%, P 30%, B 17%"}, {"frequency_cm-1": 787, "symmetry": "A (∥ c)", "relative_intensity": 0, "raman_active": true, "kinetic_energy": "Si 49%, P 43%"}, {"frequency_cm-1": 915, "symmetry": "A (∥ c)", "relative_intensity": 24, "raman_active": true, "kinetic_energy": "N 87%"}, {"frequency_cm-1": 1003, "symmetry": "E (⊥ c)", "relative_intensity": 39, "raman_active": true, "kinetic_energy": "N 88%", "motion": "stretches P–N"}, {"frequency_cm-1": 1038, "symmetry": "A (∥ c)", "relative_intensity": 1, "raman_active": true, "kinetic_energy": "N 94%"}, {"frequency_cm-1": 1236, "symmetry": "E (⊥ c)", "relative_intensity": 100, "raman_active": true, "kinetic_energy": "B 65%, N 35%", "motion": "stretches B–N"}, {"frequency_cm-1": 1391, "symmetry": "A (∥ c)", "relative_intensity": 65, "raman_active": true, "kinetic_energy": "N 86%", "motion": "stretches P–N"}]}, "structure": {"cell": {"a": 4.579, "c": 13.552}, "sites": [["Si", "3a", 0, 0, 0], ["B", "3a", 0, 0, 0.3869], ["P", "3a", 0, 0, 0.7675], ["N", "3a", 0, 0, 0.88], ["N", "9b", 0.0115, 0.3212, 0.3848]], "relaxed_in": "r²SCAN", "starting_structure": "a calculated one from the Alexandria database"}, "ground_state": {"method": "r²SCAN", "program": "dft", "energy_above_hull_meV_per_atom": 26, "magnetic_order": "none"}, "notes_on_the_results": {"notes": ["The Born charges, as means over directions and each element's atoms, are 3.59 for Si, 2.02 for B, 3.97 for P and −2.40 for N. A line's dipole needn't follow from the mean Born charges, since their principal values run from 0.40 to 2.84 for B and from −4.67 to −1.22 for N."]}, "run_times": {"this_property": ["r²SCAN DFPT Γ-point phonons, permittivity and Born charges with their ground state (7 atoms, 100 k-points, further k-points of its own for the field's response): 9 s on 16 vCPUs (AMD EPYC)."]}}